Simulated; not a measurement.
{"material": "YPt₃ on ZnO(000-1)", "family": "contacts to zinc oxide and gallium oxide", "design": {"semiconductor": "ZnO", "face": "(000-1)", "contact": "YPt3"}, "name": "YPt₃ on ZnO(000-1)", "semiconductor": "ZnO", "semiconductor_face": "(000-1)", "contact": "YPt3", "contact_structure": "relaxed from COD 1537937", "contact_space_group": "Pm-3m", "spin": "none, so any magnetic order is left out", "terminating_element": null, "segregated_element": null, "method": "Periodic cells of alternating semiconductor and contact, each with two interfaces and its own orientation of the contact, which takes the strain. The learned potential PET-MAD chose each cell's endings and arrangement. Our DFT code then relaxed all but the semiconductor's middle in r²SCAN (PAW, 480 eV). A barrier joins r²SCAN's Fermi level to the bulk's HSE06 band edges through the electrostatic potential in that middle, with spin–orbit coupling in the valence edge. It is the named face's, and the interface energy is the mean of that face's and the opposite one's. The interface energy is against the bulk semiconductor and the strained contact, whose strain energy is the learned potential's, at the chemical potentials given, which are in the middle of any range that is left free, and against the pure element for any added atoms. That with no reservoir has each cell at the potentials that favour it least, of those that the two crystals allow. A relaxation has settled once its forces are under 0.12 eV/Å and the next step promises under 0.03 eV, or once they are under 0.35 eV/Å and two steps have gained under 0.03 eV.", "check_against_measurements": {"summary": "This method failed its comparison with measurements on such contacts. Against published electron barriers of 28 contacts on ZnO and β-Ga₂O₃, it was 0.57 eV off (root mean square), and 0.28 eV too low on average. The difference between two contacts was 0.75 eV off, which is worse than the 0.25 eV of predicting none, as it makes barriers vary with the metal far more than measured ones do. Compounds and interface energies are unchecked. That comparison came before the search was made to favour stoichiometric faces, and a rerun of most of its cases was still worse than predicting none. The calculated gaps of ZnO and β-Ga₂O₃ are only 2.50 and 4.19 eV, against a measured 3.35 (as quoted in Allen's thesis, University of Canterbury, 2008) and 4.88 (as quoted by Mock et al., Physical Review B 96, 245205, 2017), so hole barriers are probably too low. So these values are this method's, and aren't known to be a real contact's.", "properties": {}}, "notes": ["on this polar face the barrier is rough, as the potential's slope in the semiconductor's middle is followed in a straight line to the face", "every interface is clean and at 0 K; the search lets the outer 3 to 4 Å of each crystal mix, which for a reactive metal can take up most or all of the contact, as that may be only 11 Å thick", "the search is short and can miss the lowest arrangement, and the barriers have no image lowering or band bending", "the k-mesh is shifted to leave out the zone's centre, so states at a band's very edge aren't sampled; a negative barrier means that the Fermi level lies in the band, and its size is rough", "VASP supplied the band edges' small steps from the k-mesh to the true extrema, and the spin–orbit shift", "in choosing the cells, any more or less O than a stoichiometric face has was priced at whichever end of the semiconductor's range of chemical potentials favours it least", "the search could add or remove outer atoms, so the element that meets the contact needn't be the one that usually ends this face"], "caution": "Some of these results are doubtful; see the notes after them.", "electron_barrier_eV": -0.41, "hole_barrier_eV": 2.91, "hse06_band_gap_eV": 2.5, "interface_energy_J_per_m2": -1.29, "interface_energy_with_no_reservoir_J_per_m2": 1.34, "values_are": "means over the cells", "cells_without_a_result": 0, "barrier_standard_error_eV": 0.27, "barrier_standard_error_is": "from the 0.27 eV by which such a contact's cells usually scatter", "chemical_potentials_against_the_elements_eV": {"Zn": -1.64, "O": -1.64, "Y": -2.14, "Pt": -0.71}, "cells": [{"contact_face": "(111)", "contact_strains_percent": [-3.2, -3.2], "area_angstrom2": 27.3, "formula": "O27Pt13Y7Zn25", "electron_barrier_eV": -0.41, "hole_barrier_eV": 2.91, "interface_energy_J_per_m2": -1.29, "rough_electron_barrier_at_the_opposite_face_eV": 0.12, "k_mesh": [6, 6, 1], "largest_force_eV_per_angstrom": 0.046, "relaxation_settled": true, "thickest_mixed_layer_angstrom": 0.2, "contact_atoms": 20, "contact_atoms_over_3.6_angstrom_from_the_semiconductors": 13, "structure_from_the_learned_potential": {"lattice_angstrom": [[4.858, 2.805, 0.0], [-4.858, 2.805, 0.0], [-2.683, 1.41, 36.29]], "species": ["Pt", "Pt", "Pt", "Y", "Zn", "O", "Y", "O", "O", "Zn", "O", "Zn", "Zn", "O", "O", "Zn", "Zn", "Zn", "Zn", "O", "O", "O", "Zn", "Zn", "Zn", "O", "O", "O", "Zn", "Zn", "Zn", "O", "O", "O", "Zn", "Zn", "Zn", "O", "O", "O", "Zn", "Zn", "Zn", "O", "O", "O", "Zn", "Zn", "Zn", "O", "O", "O", "Zn", "Zn", "Y", "O", "O", "O", "Y", "Pt", "Y", "Pt", "Pt", "Pt", "Pt", "Pt", "Y", "Pt", "Pt", "Pt", "Y", "Pt"], "cartesian_positions_angstrom": [[-3.035, 2.686, -13.232], [1.818, 2.646, -13.646], [-0.566, 1.284, -13.228], [-0.595, 4.092, -13.629], [-1.631, 2.689, -10.994], [-0.107, 3.817, -10.266], [1.703, 2.792, -10.897], [-1.466, 0.969, -10.012], [-3.167, 3.624, -10.03], [0.095, 5.705, -10.964], [1.595, 2.828, -7.597], [-1.582, 0.963, -8.05], [-3.234, 3.709, -8.066], [0.009, 5.588, -7.482], [-1.594, 2.828, -7.478], [-0.044, 3.771, -8.204], [-1.612, 2.814, -5.492], [0.0, -0.007, -5.494], [1.609, 2.813, -5.57], [1.618, 0.953, -4.924], [-1.632, 0.931, -4.926], [0.013, 3.736, -4.906], [1.619, 0.935, -2.929], [-1.619, 0.935, -2.929], [0.0, 3.74, -2.929], [-1.619, 2.805, -2.296], [0.0, 0.0, -2.296], [1.619, 2.805, -2.296], [-1.619, 2.805, -0.316], [0.0, 0.0, -0.316], [1.619, 2.805, -0.316], [1.619, 0.935, 0.316], [-1.619, 0.935, 0.316], [0.0, 3.74, 0.316], [1.619, 0.935, 2.296], [-1.619, 0.935, 2.296], [0.0, 3.74, 2.296], [-1.619, 2.805, 2.929], [0.0, 0.0, 2.929], [1.619, 2.805, 2.929], [-1.621, 2.801, 4.915], [-0.002, -0.004, 4.876], [1.617, 2.801, 4.881], [1.601, 0.939, 5.552], [-1.619, 0.914, 5.552], [0.013, 3.748, 5.552], [1.542, 0.96, 7.497], [0.063, 3.783, 7.498], [3.245, 3.653, 7.498], [-1.621, 2.8, 7.931], [1.617, 2.799, 8.263], [-0.002, 5.605, 8.325], [-1.626, 2.793, 9.798], [1.612, 2.793, 10.272], [-0.005, 5.599, 10.664], [-2.911, 1.801, 10.92], [-1.841, 4.405, 10.92], [-0.122, 2.176, 10.923], [-1.623, 2.801, 12.687], [-4.839, 2.78, 13.352], [1.619, 2.793, 15.207], [-0.811, 1.398, 15.42], [-0.815, 4.189, 15.438], [-3.225, 2.793, 15.441], [0.82, 1.396, 17.825], [3.235, 2.79, 17.832], [-1.618, 2.781, 17.862], [0.821, 4.182, 17.833], [-2.417, 1.39, 20.339], [0.019, 2.794, 20.252], [-4.842, 2.809, 20.363], [-2.424, 4.197, 20.261]]}, "structure_relaxed_in_r2scan": {"lattice_angstrom": [[4.858, 2.805, 0.0], [-4.858, 2.805, 0.0], [-2.685, 1.417, 36.276]], "species": ["Pt", "Pt", "Pt", "Y", "Zn", "O", "Y", "O", "O", "Zn", "O", "Zn", "Zn", "O", "O", "Zn", "Zn", "Zn", "Zn", "O", "O", "O", "Zn", "Zn", "Zn", "O", "O", "O", "Zn", "Zn", "Zn", "O", "O", "O", "Zn", "Zn", "Zn", "O", "O", "O", "Zn", "Zn", "Zn", "O", "O", "O", "Zn", "Zn", "Zn", "O", "O", "O", "Zn", "Zn", "Y", "O", "O", "O", "Y", "Pt", "Y", "Pt", "Pt", "Pt", "Pt", "Pt", "Y", "Pt", "Pt", "Pt", "Y", "Pt"], "cartesian_positions_angstrom": [[-3.045, 2.673, -13.239], [1.804, 2.626, -13.631], [-0.604, 1.284, -13.218], [-0.597, 4.093, -13.653], [-1.622, 2.674, -11.034], [-0.104, 3.814, -10.243], [1.706, 2.788, -10.899], [-1.455, 0.964, -10.016], [-3.157, 3.614, -10.038], [0.115, 5.702, -11.01], [1.592, 2.827, -7.588], [-1.578, 0.962, -8.069], [-3.233, 3.703, -8.086], [0.009, 5.586, -7.471], [-1.591, 2.826, -7.467], [-0.051, 3.775, -8.225], [-1.611, 2.814, -5.499], [0.002, -0.007, -5.502], [1.608, 2.813, -5.584], [1.62, 0.954, -4.912], [-1.633, 0.93, -4.914], [0.014, 3.736, -4.894], [1.619, 0.935, -2.929], [-1.619, 0.935, -2.929], [0.0, 3.74, -2.929], [-1.619, 2.805, -2.296], [0.0, 0.0, -2.296], [1.619, 2.805, -2.296], [-1.619, 2.805, -0.316], [0.0, 0.0, -0.316], [1.619, 2.805, -0.316], [1.619, 0.935, 0.316], [-1.619, 0.935, 0.316], [0.0, 3.74, 0.316], [1.619, 0.935, 2.296], [-1.619, 0.935, 2.296], [0.0, 3.74, 2.296], [-1.619, 2.805, 2.929], [0.0, 0.0, 2.929], [1.619, 2.805, 2.929], [-1.621, 2.8, 4.929], [-0.001, -0.004, 4.884], [1.618, 2.8, 4.889], [1.6, 0.938, 5.547], [-1.619, 0.911, 5.547], [0.015, 3.747, 5.547], [1.536, 0.96, 7.508], [0.067, 3.788, 7.508], [3.25, 3.647, 7.508], [-1.621, 2.798, 7.911], [1.617, 2.798, 8.255], [-0.002, 5.603, 8.332], [-1.622, 2.794, 9.778], [1.616, 2.795, 10.292], [-0.002, 5.599, 10.722], [-2.888, 1.798, 10.901], [-1.852, 4.39, 10.902], [-0.126, 2.194, 10.904], [-1.619, 2.799, 12.668], [-4.852, 2.77, 13.361], [1.624, 2.792, 15.19], [-0.81, 1.397, 15.443], [-0.811, 4.185, 15.472], [-3.221, 2.792, 15.456], [0.819, 1.397, 17.806], [3.233, 2.788, 17.822], [-1.619, 2.78, 17.869], [0.825, 4.179, 17.824], [-2.423, 1.4, 20.327], [0.015, 2.792, 20.233], [-4.852, 2.808, 20.387], [-2.432, 4.198, 20.243]]}}], "notes_on_the_results": {"notes": ["in cell 1 one or more of the contact's atoms have at least four O neighbours, as in their oxide, which the mixed layer's thickness can miss; the barrier is that of this reacted interface", "at electron barriers under 0.37 eV the Fermi level is inside r²SCAN's own conduction band, whose electrons may hold the barrier up", "a negative interface energy may mean that the two crystals gain by reacting, or may come from where a free chemical potential was put in its range. The barrier is that of the arrangements found, and another search could give a different one", "the search could add or remove atoms at the chemical potentials given, as if from a reservoir, and the interface energy includes what that gained; had the two crystals been their only source, with pure elements left over, the same cells would give 1.34 J/m², or less if those elements reacted in turn"]}, "run_times": ["structure search with the learned potential PET-MAD, 2 runs (72 to 129 atoms): 247 to 475 s each on 16 vCPUs (AMD EPYC).", "r²SCAN relaxation in our DFT code (72 atoms): 126 s on 16 vCPUs (Intel Xeon).", "r²SCAN single point in our DFT code (72 atoms): 290 s on 16 vCPUs (Intel Xeon)."]}